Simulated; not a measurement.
{"material": "amorphous SiO₂/largely crystalline HfO₂ with an oxide layer of 50% Sr and 50% Ti", "family": "dipole layers between amorphous silica and largely crystalline hafnia", "design": {"dopant": "Sr", "codopant": "Ti", "share": 50}, "added_cations_1e14_per_cm2": {"Sr": 3.63, "Ti": 3.63}, "method": "Learned potentials made this structure. NEP89 quenched the two films, and PET-MAD relaxed them, and then, with every mass set to 25 u, melted the middle of the stack at 5000 K, held it at 3200 K for 4.5 ps, cooled it to 1400 K in 9 ps and then to 100 K, and relaxed it. r²SCAN at 500 eV (PAW, Γ point, dipole correction) then relaxed it for up to 12 steps, towards 0.12 eV/Å. Atoms tagged 0 stayed where the potentials put them, and those tagged 2 moved as one body. The undoped stacks' and crystalline oxides' values were calculated beforehand in the DFT code, with the same PAW files. A threshold shift is the vacuum step of a blank, which is the same stack with a layer of HfO₂, less this stack's.", "check_against_measurements": "This method missed its check: for six elements, differences between mean shifts were 0.32 V off, where 0.25 was allowed and predicting no change gives 0.44. That supports a large change's direction, and not its size. The other quantities are unchecked. Measured with Sr alone, in other stacks: the most negative of five caps of unknown dose (Kirsch et al., Applied Physics Letters, 2008), whose shifts were 0.25 to 0.6 V in size (Sivasubramani et al., VLSI Symposium 2007). Measured with Ti alone, in other stacks: about +0.25 V for 1 nm of its oxide (Maeng et al., Applied Physics Letters 96, 082905, 2010).", "limits": "There is no silicon channel, gate metal or fixed charge, and the layer was put at the interface by hand. The potentials have no explicit long-range electrostatics. PET-MAD's energies favour large dipoles more than r²SCAN's do, so it probably exaggerates differences between layers. The slab's free faces can set its gap. The melt's height is fixed by an assumed volume for each oxide, which the added thickness mostly repeats.", "note": "This is one small glass. Its step scatters from glass to glass by 0.6 to 1.2 V, depending on the layer, so only the mean of many is a prediction. A state's shares are as the DFT code divides it among the atoms, and another division would give other shares.", "zero_of_the_shifts": "The blank only adds HfO₂ to HfO₂, which should shift nothing, yet its vacuum step lies 0.26 ± 0.05 V from that of the stack with no layer, for an unknown cause. So the zero of these shifts is unsure by about that much, and those from the blank were mostly more negative than the measured ones.", "threshold_shift_of_all_cells_V": {"mean": -0.597, "standard_error": 0.075, "cells": 128, "mean_from_the_stack_with_no_layer": -0.332}, "r2SCAN": {"vacuum_step_hafnia_less_silica_eV": -1.023, "slab_gap_eV": 3.118, "highest_filled_state_shares": {"O": 0.94, "Si": 0.0, "Hf": 0.04, "Ti": 0.0, "Sr": 0.02}, "lowest_empty_state_shares": {"O": 0.19, "Si": 0.0, "Hf": 0.04, "Ti": 0.77, "Sr": 0.0}, "threshold_shift_V": -0.835, "largest_force_left_eV_per_angstrom": 0.113, "dopants": {"Sr": {"effective_coordination_number": 5.0, "oxygen_bond_angstrom": 2.545, "share_of_its_oxygens_on_Si": 0.29, "share_of_its_oxygens_on_Hf": 0.43}, "Ti": {"effective_coordination_number": 4.4, "oxygen_bond_angstrom": 1.885, "share_of_its_oxygens_on_Si": 0.12, "share_of_its_oxygens_on_Hf": 0.59}}, "Si_O_Si_bridges": 46, "oxygens_on_one_Si": 4, "O_O_bonds": 0}, "structure_from_the_learned_potentials": {"cell_angstrom": [10.5, 10.5, 29.0], "elements": "O O Si O Si O O O O O Si Si O O O O O O O Si O O Si O O O O O Si O O O O Si O Si O Si O O Si O O O Si O O O Si O Si Si Si Si Si O O O O O O O O O Si Si Si Si O Si O Si Hf O O O Hf Hf O O O O O O Hf Hf O O O O O O O O O O O O O O O Hf Hf O O Hf Hf O O Hf Hf O O O Hf O O Hf Hf Hf O Hf O O O O O Hf O O Hf Hf O Hf O O O O Hf Hf O O Hf Hf O Ti O Sr O Sr O Sr O O O Ti Ti O Ti O O Sr O O", "tags": "00010011011110000011101100110101000001010110010010111111110011111000000011221221212122212111122122222211211112222122112211212112221121111212111211111111111111111111", "positions_angstrom": [[3.497, 2.172, 6.212], [4.709, 10.22, 8.539], [0.591, 2.062, 8.574], [7.451, 2.574, 9.317], [2.102, 1.363, 6.222], [1.678, 7.81, 5.114], [0.796, 2.011, 10.149], [3.032, 3.391, 10.46], [9.574, 1.588, 8.23], [8.668, 0.483, 10.43], [6.875, 4.026, 9.712], [9.43, 5.158, 11.309], [5.599, 3.995, 10.708], [1.025, 2.388, 5.557], [9.637, 4.157, 6.305], [4.038, 8.484, 5.766], [7.383, 0.137, 8.181], [5.687, 0.768, 6.372], [4.916, 8.08, 10.633], [4.077, 4.456, 11.073], [10.284, 5.923, 10.152], [10.448, 8.305, 8.847], [4.586, 0.999, 9.553], [8.037, 4.712, 10.627], [1.365, 6.654, 7.495], [8.922, 6.267, 7.926], [8.363, 7.682, 10.171], [2.351, 7.894, 9.768], [2.509, 8.99, 5.872], [9.18, 9.194, 12.282], [2.26, 10.498, 5.347], [3.146, 0.874, 10.317], [4.19, 7.248, 8.143], [8.236, 1.189, 9.049], [9.948, 6.637, 5.58], [6.011, 10.142, 7.514], [7.526, 5.428, 5.886], [3.857, 7.281, 9.716], [5.747, 3.474, 6.287], [5.032, 9.731, 12.628], [4.978, 2.168, 6.827], [9.055, 6.404, 12.385], [10.171, 3.909, 12.006], [4.911, 2.234, 8.47], [9.001, 5.64, 6.434], [6.938, 7.883, 12.368], [5.216, 6.1, 6.247], [1.629, 1.094, 7.771], [0.23, 2.617, 12.882], [0.963, 3.523, 7.934], [5.348, 8.223, 12.194], [9.504, 7.031, 9.21], [5.704, 0.712, 12.425], [2.236, 2.08, 10.889], [8.421, 7.832, 11.779], [3.797, 5.786, 10.236], [3.713, 4.625, 12.617], [1.753, 2.092, 12.437], [6.573, 4.87, 8.34], [2.074, 9.091, 7.425], [7.319, 0.554, 12.718], [5.635, 1.019, 10.789], [9.803, 1.276, 12.703], [5.054, 1.687, 13.472], [8.738, 0.276, 12.017], [6.244, 4.941, 6.733], [4.938, 7.596, 6.775], [1.471, 7.997, 8.42], [6.199, 8.6, 7.047], [1.042, 6.544, 5.896], [1.518, 5.007, 5.612], [0.704, 3.779, 6.332], [9.886, 3.668, 19.796], [4.456, 2.61, 19.616], [6.39, 6.484, 22.07], [9.89, 3.961, 21.88], [6.394, 3.694, 19.729], [8.14, 5.369, 22.362], [8.135, 9.248, 23.816], [0.964, 1.431, 16.465], [6.39, 3.96, 21.879], [6.464, 5.148, 18.301], [2.889, 6.484, 22.072], [9.908, 7.49, 18.088], [4.639, 5.37, 22.362], [1.138, 0.122, 22.348], [8.143, 6.809, 23.882], [8.101, 5.138, 20.31], [9.889, 1.241, 22.062], [9.91, 10.158, 18.334], [7.896, 10.462, 20.128], [6.475, 2.293, 18.178], [0.904, 4.918, 16.66], [4.637, 9.249, 23.82], [4.639, 6.808, 23.886], [1.112, 5.112, 20.118], [6.386, 9.212, 21.867], [4.638, 3.995, 23.832], [9.89, 6.487, 22.06], [4.637, 1.553, 23.877], [9.89, 9.215, 21.865], [6.39, 7.959, 23.453], [8.228, 6.429, 18.757], [4.548, 7.837, 19.699], [2.889, 9.21, 21.866], [4.751, 6.329, 18.39], [10.229, 3.38, 16.255], [9.823, 2.368, 18.17], [8.151, 2.636, 19.993], [1.138, 5.369, 22.361], [9.89, 7.957, 23.448], [1.14, 3.996, 23.833], [1.139, 1.553, 23.879], [3.057, 5.18, 18.284], [2.889, 7.958, 23.453], [2.888, 1.236, 22.061], [4.701, 10.318, 20.192], [4.72, 1.094, 18.254], [9.889, 2.703, 23.46], [6.389, 2.702, 23.459], [2.86, 0.044, 18.311], [1.01, 0.994, 18.374], [8.138, 3.995, 23.835], [8.52, 4.107, 15.682], [2.887, 3.96, 21.877], [4.711, 5.089, 20.261], [2.568, 7.718, 17.823], [4.637, 0.12, 22.347], [1.134, 6.808, 23.883], [6.389, 1.236, 22.064], [8.14, 1.137, 18.359], [2.934, 3.909, 19.817], [8.139, 1.553, 23.881], [2.837, 9.016, 19.692], [8.285, 1.052, 16.399], [6.255, 10.156, 17.972], [1.096, 10.288, 20.221], [1.138, 9.248, 23.819], [1.063, 6.149, 18.213], [8.139, 0.123, 22.347], [7.468, 8.378, 15.591], [8.38, 7.928, 20.102], [6.428, 9.076, 19.794], [2.889, 2.702, 23.457], [4.306, 1.851, 16.573], [10.082, 8.818, 19.751], [2.841, 6.509, 15.084], [2.991, 0.871, 14.883], [6.666, 7.692, 18.254], [6.432, 2.602, 15.483], [4.685, 7.182, 13.186], [9.778, 9.776, 15.81], [1.367, 2.605, 19.579], [4.984, 7.091, 16.542], [5.515, 4.879, 14.789], [3.048, 8.116, 15.988], [4.123, 5.683, 14.082], [0.37, 3.024, 14.387], [6.036, 8.661, 16.566], [1.749, 9.155, 15.425], [9.649, 4.989, 18.352], [7.566, 6.058, 14.692], [4.49, 9.421, 15.818], [1.116, 7.821, 19.908]]}, "structure_after_r2SCAN": {"cell_angstrom": [10.5, 10.5, 29.0], "elements": "O O Si O Si O O O O O Si Si O O O O O O O Si O O Si O O O O O Si O O O O Si O Si O Si O O Si O O O Si O O O Si O Si Si Si Si Si O O O O O O O O O Si Si Si Si O Si O Si Hf O O O Hf Hf O O O O O O Hf Hf O O O O O O O O O O O O O O O Hf Hf O O Hf Hf O O Hf Hf O O O Hf O O Hf Hf Hf O Hf O O O O O Hf O O Hf Hf O Hf O O O O Hf Hf O O Hf Hf O Ti O Sr O Sr O Sr O O O Ti Ti O Ti O O Sr O O", "tags": "00010011011110000011101100110101000001010110010010111111110011111000000011221221212122212111122122222211211112222122112211212112221121111212111211111111111111111111", "positions_angstrom": [[3.497, 2.172, 6.212], [4.709, 10.22, 8.539], [0.591, 2.062, 8.574], [7.46, 2.58, 9.325], [2.102, 1.363, 6.222], [1.678, 7.81, 5.114], [0.804, 2.006, 10.143], [3.03, 3.392, 10.442], [9.574, 1.588, 8.23], [8.663, 0.473, 10.424], [6.868, 4.029, 9.717], [9.422, 5.182, 11.286], [5.592, 3.996, 10.713], [1.025, 2.388, 5.557], [9.637, 4.157, 6.305], [4.038, 8.484, 5.766], [7.383, 0.137, 8.181], [5.687, 0.768, 6.372], [4.921, 8.086, 10.617], [4.066, 4.46, 11.064], [10.281, 5.939, 10.132], [10.448, 8.305, 8.847], [4.587, 1.0, 9.548], [8.018, 4.748, 10.62], [1.365, 6.654, 7.495], [8.922, 6.267, 7.926], [8.355, 7.707, 10.154], [2.352, 7.895, 9.765], [2.509, 8.99, 5.872], [9.172, 9.218, 12.284], [2.26, 10.498, 5.347], [3.151, 0.877, 10.318], [4.19, 7.248, 8.143], [8.236, 1.189, 9.049], [9.948, 6.637, 5.58], [6.011, 10.142, 7.514], [7.526, 5.428, 5.886], [3.856, 7.284, 9.713], [5.747, 3.474, 6.287], [5.042, 9.737, 12.609], [4.978, 2.168, 6.827], [9.055, 6.429, 12.36], [10.166, 3.918, 11.937], [4.911, 2.234, 8.47], [9.001, 5.64, 6.434], [6.943, 7.895, 12.34], [5.216, 6.1, 6.247], [1.629, 1.094, 7.771], [0.214, 2.655, 12.843], [0.963, 3.523, 7.934], [5.354, 8.231, 12.173], [9.496, 7.044, 9.202], [5.691, 0.724, 12.399], [2.24, 2.085, 10.883], [8.428, 7.856, 11.761], [3.801, 5.789, 10.224], [3.671, 4.643, 12.599], [1.74, 2.114, 12.427], [6.573, 4.87, 8.34], [2.074, 9.091, 7.425], [7.307, 0.585, 12.706], [5.65, 1.013, 10.764], [9.788, 1.31, 12.682], [4.996, 1.72, 13.395], [8.727, 0.296, 12.011], [6.244, 4.941, 6.733], [4.938, 7.596, 6.775], [1.471, 7.997, 8.42], [6.199, 8.6, 7.047], [1.042, 6.544, 5.896], [1.518, 5.007, 5.612], [0.704, 3.779, 6.332], [9.754, 3.762, 19.671], [4.318, 2.704, 19.48], [6.26, 6.545, 21.943], [9.76, 4.022, 21.753], [6.275, 3.768, 19.601], [8.009, 5.43, 22.235], [8.005, 9.309, 23.689], [0.855, 1.529, 16.369], [6.259, 4.021, 21.751], [6.351, 5.215, 18.166], [2.759, 6.544, 21.944], [9.779, 7.584, 17.943], [4.509, 5.431, 22.235], [1.008, 0.182, 22.221], [8.012, 6.87, 23.755], [7.981, 5.21, 20.17], [9.758, 1.302, 21.935], [9.78, 10.246, 18.232], [7.765, 10.519, 20.003], [6.352, 2.359, 18.076], [0.816, 5.029, 16.538], [4.506, 9.31, 23.693], [4.509, 6.869, 23.758], [0.979, 5.198, 19.995], [6.256, 9.273, 21.739], [4.507, 4.056, 23.704], [9.759, 6.548, 21.933], [4.507, 1.614, 23.75], [9.759, 9.276, 21.737], [6.26, 8.02, 23.326], [8.107, 6.512, 18.623], [4.406, 7.915, 19.565], [2.759, 9.271, 21.739], [4.643, 6.396, 18.277], [10.138, 3.488, 16.172], [9.689, 2.453, 18.055], [8.03, 2.71, 19.877], [1.008, 5.43, 22.234], [9.759, 8.018, 23.32], [1.01, 4.056, 23.706], [1.008, 1.614, 23.752], [2.924, 5.297, 18.173], [2.759, 8.019, 23.326], [2.758, 1.297, 21.934], [4.567, 10.39, 20.068], [4.584, 1.178, 18.136], [9.759, 2.764, 23.333], [6.258, 2.763, 23.331], [2.728, 0.14, 18.202], [0.881, 1.083, 18.265], [8.007, 4.056, 23.707], [8.434, 4.168, 15.535], [2.757, 4.02, 21.75], [4.594, 5.172, 20.127], [2.404, 7.845, 17.698], [4.507, 0.181, 22.219], [1.004, 6.869, 23.755], [6.258, 1.297, 21.937], [8.023, 1.203, 18.261], [2.805, 4.001, 19.695], [8.008, 1.614, 23.754], [2.702, 9.099, 19.564], [8.137, 1.059, 16.309], [6.094, 10.218, 17.855], [0.966, 10.366, 20.094], [1.007, 9.309, 23.692], [0.945, 6.244, 18.093], [8.008, 0.184, 22.22], [7.322, 8.427, 15.491], [8.253, 7.988, 19.978], [6.28, 9.145, 19.672], [2.758, 2.763, 23.329], [4.166, 1.962, 16.475], [9.951, 8.9, 19.644], [2.686, 6.638, 14.95], [2.841, 0.993, 14.802], [6.528, 7.759, 18.14], [6.331, 2.643, 15.413], [4.71, 7.175, 13.163], [9.639, 9.772, 15.751], [1.245, 2.709, 19.439], [4.825, 7.181, 16.432], [5.358, 4.915, 14.822], [2.897, 8.233, 15.874], [4.006, 5.73, 14.063], [0.339, 3.118, 14.329], [5.884, 8.742, 16.456], [1.602, 9.269, 15.295], [9.53, 5.067, 18.208], [7.398, 6.111, 14.592], [4.336, 9.519, 15.718], [0.977, 7.901, 19.803]]}, "run_times": ["melt and quench of 2 cells with the learned potential PET-MAD, 64 runs (164 atoms): 2,207 to 5,026 s each on 4 vCPUs (AMD EPYC, Intel Xeon).", "r²SCAN relaxation, 128 runs (164 atoms): 118 to 1,129 s each on 16 vCPUs (AMD EPYC, Intel Xeon).", "HSE06 single point, 4 runs (164 atoms): 443 to 894 s each on 16 vCPUs (AMD EPYC, Intel Xeon)."]}